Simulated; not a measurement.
{"what": "The passage of one Nb atom through monolayer h-BN with a 21.8° tilt boundary of pentagons and heptagons, with N–N bonds.", "series": ["Metals through monolayer h-BN with a 21.8° tilt boundary of pentagons and heptagons, with N–N bonds (the metal changes)", "Nb through openings in monolayer h-BN (the opening changes)"], "method": "Plane-wave PAW DFT in our DFT code, with a smooth cutoff about 510 eV, Gaussian smearing of 0.01 eV, a dipole correction and a search for lower electronic states at each minimum and top. Structures, and every value that names no other method, are from r²SCAN+rVV10 on Γ alone, at its own lattice constant. The values of HSE06+rVV10, rev-vdW-DF2, RPBE are single points at those structures, and not their own minima or saddles. HSE06's rVV10 has our DFT code's own fitted damping. RPBE has no dispersion. The periodic cell is neutral, with one guest, and the sheet free-standing, with no substrate, metal film or field. Energies are static, with no zero-point or thermal terms, and with collinear spin and no spin–orbit coupling.", "search": "The learned potential PET-MAD-S 1.6 proposed the structures: it dropped the atom on up to ten spots of each face (or of one, where they're alike) and put it at 16 random places in the sheet, all within 2.3 Å of the defect's middle, and relaxed 8 ways through, of which 3 had their minima relaxed in DFT. The minima and tops given here were then relaxed in r²SCAN+rVV10, with every atom free and the cell fixed, the tops by a climbing elastic band. The atom was also dropped into the widest channel in r²SCAN+rVV10 itself. The path is the lowest over all those hops, which may be joined through copies by symmetry. Hops that looked far lower than the highest weren't climbed. No path was tried on which the atom stays behind in place of one of the sheet's, so a lower route may exist.", "lab_check": "The barriers are unchecked, as we found no measured one for a metal's passage through a known opening. Against related measurements, mostly on supported sheets or bulk crystals, r²SCAN+rVV10 missed two of our marks. Taking a top under the free atom's energy plus 0.3 eV as passable, it gave 4 of 5 reported outcomes (3 of them inferred with DFT's help), but not the only one that was blocked, Au at bilayer silica. For K on graphene it gave a binding 46% (0.46 eV) stronger, and a height just over 7% lower, than those on graphite, against marks of 25% and 7%. It met our marks on 6 bond lengths in graphene's holes (1.2% off on average; 4 are EXAFS fits of N-doped carbon powders) and on adatoms' sites and magnetism (5 of 6 right, but not Co's site).", "known_errors": "The search can miss a lower path or minimum. A second one, with other random starts and twice the effort, moved 5 of 58 random cases' barriers by over 0.1 eV: one down by 0.4 eV (53%), and four up by 8 to 14%. Another learned potential led DFT to a barrier over 0.1 eV lower in 2 of 27 (by 4 to 5%), and to such a deeper minimum in 1 of 28 (by 7% of its binding). Cells about twice as large moved 10 barriers by 0.05 eV on average (1.5% of their mean, but 45% of the smallest), and their binding energies by up to 7%, though the cases that depend most on the k-mesh weren't among them. In 4 cases VASP, on the same structures, differed by up to 0.02 eV in the barrier (at most 8%) and up to 0.13 eV in the binding energy (29% of that one).", "definitions": "A minimum counts if the guest has pulled none of the sheet's atoms from its place and lies within 3.1 Å of the defect's axis, or else only where no other was found. A landing is the lowest such one that an atom dropped from that side relaxed into, which can lie within the sheet, or at which the proposed paths stopped at over 0.5 Å from the middle on that side, if the way from there has the same top. A barrier is the path's top over that landing, so it leaves out the energy to get away again afterwards. The binding energy is the free atom's and the empty sheet's, less that of the deepest minimum that counts, which needn't lie on the path. A height is over the sheet's middle plane, as that lies about the atom. The solid metal is bcc Nb.", "empty_sheet": {"cell": "B48N48", "unstrained_lattice_constant_A": 2.499, "faces_are_alike": false, "widest_straight_channel_radius_to_the_nuclei_A": 1.58, "buckling_A": 2.12, "cell_moment_muB": {"r²SCAN+rVV10": 0.0, "HSE06+rVV10": 0.0, "rev-vdW-DF2": 0.0, "RPBE": 0.0}, "highest_filled_and_lowest_empty_level_from_the_upper_vacuum_eV": {"r²SCAN+rVV10": [-5.38, -2.06], "HSE06+rVV10": [-5.95, -1.81]}, "about": "The cell holds two opposed boundaries, 9.7 Å apart, and its sides were relaxed before the guest came. The second has the other element's like bonds, and the levels can be its."}, "free_atom_moment_muB": {"r²SCAN+rVV10": 5.0, "HSE06+rVV10": 5.0, "rev-vdW-DF2": 5.0, "RPBE": 5.0}, "outcome": "A trap lies on the path, out of which the atom has to climb about 2.9 eV in r²SCAN+rVV10, more than the barrier from above. On the way from below the atom meets a trap, out of which it has to climb about 3.3 eV in r²SCAN+rVV10, more than the barrier from that side. The highest hop stays outside the sheet, on one face, so the crossing itself is easier than the barrier. In its deepest minimum the guest has opened a bond of the sheet, and pushed one N 1.6 Å from its site. That minimum still counts, as each atom keeps at least half of its bonds.", "energies": {"binding_energy_eV": {"r²SCAN+rVV10": 3.44, "HSE06+rVV10": 3.06, "rev-vdW-DF2": 3.99, "RPBE": 3.6}, "top_over_the_free_atom_eV": {"HSE06+rVV10": 0.09, "rev-vdW-DF2": -0.25, "RPBE": 0.42}, "top_over_the_deepest_minimum_eV": {"HSE06+rVV10": 3.15, "rev-vdW-DF2": 3.74, "RPBE": 4.02}, "deepest_minimum_over_the_solid_metal_eV": {"r²SCAN+rVV10": 3.32}, "top_over_the_solid_metal_eV": {"r²SCAN+rVV10": 6.66}, "deepest_minimum_over_an_adatom_on_the_perfect_sheet_eV": {"r²SCAN+rVV10": -2.51, "HSE06+rVV10": -2.14, "rev-vdW-DF2": -2.96, "RPBE": -3.13}, "top_over_an_adatom_on_the_perfect_sheet_eV": {"HSE06+rVV10": 1.01, "rev-vdW-DF2": 0.78, "RPBE": 0.88}}, "landing_from_above": {"height_A": 2.37, "nearest_neighbours_A": {"N": [2.32]}, "guest_hirshfeld_moment_muB": 4.28, "guest_bader_charge_e": 0.23, "largest_move_of_a_sheet_atom_A": 0.04, "cell_moment_muB": {"r²SCAN+rVV10": 5.0, "HSE06+rVV10": 5.0, "rev-vdW-DF2": 5.0, "RPBE": 5.0}, "highest_filled_and_lowest_empty_level_from_the_upper_vacuum_eV": {"r²SCAN+rVV10": [-3.58, -2.19], "HSE06+rVV10": [-4.08, -1.84]}}, "landing_from_below": {"height_A": -2.47, "nearest_neighbours_A": {"N": [2.28]}, "guest_hirshfeld_moment_muB": 4.33, "guest_bader_charge_e": 0.22, "largest_move_of_a_sheet_atom_A": 0.21, "cell_moment_muB": {"r²SCAN+rVV10": 5.0, "HSE06+rVV10": 5.0, "rev-vdW-DF2": 5.0, "RPBE": 5.0}, "highest_filled_and_lowest_empty_level_from_the_upper_vacuum_eV": {"r²SCAN+rVV10": [-3.37, -2.05], "HSE06+rVV10": [-3.87, -1.81]}}, "deepest_minimum": {"height_A": -1.28, "nearest_neighbours_A": {"N": [1.95, 2.05, 2.1], "B": [2.2, 2.37]}, "guest_hirshfeld_moment_muB": 0.92, "guest_bader_charge_e": 1.68, "sheet_bonds_opened": ["N–N from 1.43 to 2.57 Å", "B–N from 1.48 to 2.69 Å"], "largest_move_of_a_sheet_atom_A": 1.59, "cell_moment_muB": {"r²SCAN+rVV10": 1.0, "HSE06+rVV10": 1.0, "rev-vdW-DF2": 1.0, "RPBE": 1.0}, "highest_filled_and_lowest_empty_level_from_the_upper_vacuum_eV": {"r²SCAN+rVV10": [-4.55, -3.11], "HSE06+rVV10": [-5.12, -2.73]}}, "top_of_the_path": {"nearest_neighbours_A": {"N": [2.23, 2.23]}, "guest_hirshfeld_moment_muB": 4.13, "guest_bader_charge_e": 0.32, "largest_move_of_a_sheet_atom_A": 1.05, "cell_moment_muB": {"r²SCAN+rVV10": 5.0, "HSE06+rVV10": 5.0, "rev-vdW-DF2": 5.0, "RPBE": 5.0}, "highest_filled_and_lowest_empty_level_from_the_upper_vacuum_eV": {"r²SCAN+rVV10": [-2.95, -2.21], "HSE06+rVV10": [-3.17, -1.97]}, "energy_of_bending_the_sheet_alone_eV": 0.9}, "path": {"about": "From above to below, in r²SCAN+rVV10. Energies count from the landing from above, and the images' include the smearing's entropy.", "steps": [{"minimum_eV": 0.0, "height_A": 2.37, "nearest_neighbours_A": {"N": [2.32]}}, {"hop": "climbed", "top_eV": 0.54, "images_height_A": [2.37, 2.39, 2.4, 2.39, 2.38], "images_eV": [0.0, 0.13, 0.54, 0.18, 0.13], "images_cell_moment_muB": [5.0, 5.0, 5.0, 5.0, 5.0]}, {"minimum_eV": 0.13, "height_A": 2.38, "nearest_neighbours_A": {"N": [2.34], "B": [2.63]}}, {"hop": "climbed", "top_eV": 0.92, "images_height_A": [2.38, 2.33, 2.12, 2.15, 1.63, 1.66, 1.51, 1.55, 2.12], "images_eV": [0.13, 0.92, -1.25, -1.28, -1.08, -1.06, -1.1, -1.84, -2.22], "images_cell_moment_muB": [5.0, 5.0, 3.0, 3.0, 3.0, 3.0, 1.0, 1.0, 3.0], "its_dips_relaxed": [{"minimum_eV": -2.22, "height_A": 2.12, "nearest_neighbours_A": {"N": [1.97, 1.97]}}]}, {"minimum_eV": -2.22, "height_A": 2.12, "nearest_neighbours_A": {"N": [1.97, 1.97]}}, {"hop": "not climbed, as it looked far lower than the highest"}, {"minimum_eV": -2.41, "height_A": 1.28, "nearest_neighbours_A": {"N": [1.95, 2.05, 2.09], "B": [2.2, 2.37]}}, {"hop": "climbed", "top_eV": -0.57, "images_height_A": [1.28, 1.4, 1.35, 1.31, 1.21, 0.29, -1.1, -1.28, -1.28], "images_eV": [-2.41, -2.2, -1.78, -1.48, -1.31, -0.57, -2.13, -2.31, -2.41], "images_cell_moment_muB": [1.0, 1.0, 1.0, 1.0, 1.0, 1.0, 1.0, 1.0, 1.0]}, {"minimum_eV": -2.41, "height_A": -1.28, "nearest_neighbours_A": {"N": [1.95, 2.05, 2.1], "B": [2.2, 2.37]}}, {"hop": "not climbed, as it looked far lower than the highest"}, {"minimum_eV": -2.22, "height_A": -2.12, "nearest_neighbours_A": {"N": [1.97, 1.97]}}, {"hop": "climbed", "top_eV": 0.49, "images_height_A": [-2.12, -1.54, -1.52, -2.11, -2.34, -2.45, -2.31, -2.46, -2.47], "images_eV": [-2.22, -1.99, -1.98, -2.22, 0.49, 0.03, 0.04, 0.05, 0.0], "images_cell_moment_muB": [3.0, 1.0, 1.0, 3.0, 5.0, 5.0, 5.0, 5.0, 5.0], "its_dips_relaxed": [{"minimum_eV": -2.22, "height_A": -2.12, "nearest_neighbours_A": {"N": [1.97, 1.97]}}]}, {"minimum_eV": 0.0, "height_A": -2.47, "nearest_neighbours_A": {"N": [2.28]}}], "crosses_this_far_from_the_axis_A": 0.5, "higher_paths_tops_eV": [1.03, 1.06]}, "structures": {"about": "Cartesian positions in Å, from r²SCAN+rVV10, of the guest and of 24 of the sheet's atoms about its way.", "cell": [[13.253, 0.0, 0.0], [0.0, 19.338, 0.0], [0.0, 0.0, 14.0]], "empty": ["N -3.33 2.40 -0.68", "B -2.83 1.11 -0.91", "N -1.46 0.71 -0.86", "N 0.97 1.36 -0.62", "B -0.44 1.68 -0.63", "B -0.01 4.13 -0.19", "N -0.94 3.06 -0.43", "B -2.35 3.40 -0.40", "N 1.41 3.86 -0.24", "B 1.88 2.52 -0.53", "B 3.79 -1.11 -0.91", "B -2.35 -3.40 -0.40", "N -0.94 -3.06 -0.43", "N 2.93 0.00 -1.04", "B -0.01 -4.13 -0.19", "N -1.46 -0.71 -0.86", "B -0.44 -1.68 -0.63", "N 0.97 -1.36 -0.62", "B 1.54 0.00 -0.78", "N 1.41 -3.86 -0.24", "B 1.88 -2.52 -0.53", "N -3.33 -2.40 -0.68", "B -2.83 -1.11 -0.91", "N -3.70 0.00 -1.04"], "landing_from_above": ["Nb 1.05 -1.02 1.71", "N -3.33 2.39 -0.69", "B -2.84 1.11 -0.93", "N -1.46 0.72 -0.89", "N 0.96 1.38 -0.66", "B -0.45 1.69 -0.66", "B -0.01 4.14 -0.21", "N -0.94 3.06 -0.46", "B -2.35 3.41 -0.41", "N 1.41 3.86 -0.27", "B 1.88 2.53 -0.56", "B 3.80 -1.11 -0.92", "B -2.35 -3.41 -0.39", "N -0.94 -3.06 -0.42", "N 2.93 0.00 -1.07", "B -0.01 -4.14 -0.17", "N -1.46 -0.71 -0.90", "B -0.46 -1.68 -0.60", "N 0.97 -1.36 -0.59", "B 1.55 0.02 -0.76", "N 1.41 -3.86 -0.24", "B 1.89 -2.53 -0.49", "N -3.33 -2.39 -0.67", "B -2.84 -1.11 -0.93", "N -3.70 0.00 -1.05"], "landing_from_below": ["Nb -1.21 -1.27 -3.27", "N -3.33 2.37 -0.57", "B -2.84 1.10 -0.89", "N -1.47 0.72 -0.87", "N 0.97 1.36 -0.64", "B -0.44 1.68 -0.62", "B -0.01 4.12 -0.15", "N -0.94 3.04 -0.37", "B -2.35 3.38 -0.31", "N 1.41 3.85 -0.23", "B 1.88 2.52 -0.54", "B 3.79 -1.10 -0.91", "B -2.35 -3.40 -0.45", "N -0.94 -3.06 -0.46", "N 2.93 0.00 -1.06", "B -0.01 -4.13 -0.19", "N -1.44 -0.71 -1.07", "B -0.43 -1.70 -0.72", "N 0.97 -1.36 -0.62", "B 1.54 0.00 -0.80", "N 1.41 -3.85 -0.24", "B 1.88 -2.52 -0.52", "N -3.33 -2.40 -0.77", "B -2.85 -1.12 -1.12", "N -3.71 0.00 -1.12"], "deepest_minimum": ["Nb -0.11 0.25 -2.66", "N -3.37 2.47 -0.86", "B -2.86 1.28 -1.48", "N -1.60 1.40 -2.15", "N 0.77 2.05 -2.04", "B -0.61 2.37 -1.72", "B -0.04 4.37 -0.50", "N -1.05 3.45 -0.92", "B -2.44 3.55 -0.59", "N 1.37 4.07 -0.70", "B 1.79 2.81 -1.32", "B 3.79 -1.16 -0.82", "B -2.33 -3.48 -0.43", "N -0.90 -3.29 -0.57", "N 2.87 -0.09 -1.13", "B 0.04 -4.30 -0.16", "N -1.31 -1.11 -1.70", "B -0.41 -2.07 -1.13", "N 1.03 -1.78 -1.08", "B 1.50 -0.44 -1.34", "N 1.46 -4.04 -0.21", "B 1.95 -2.78 -0.63", "N -3.25 -2.39 -0.75", "B -2.71 -1.16 -1.29", "N -3.57 0.02 -1.31"], "top_of_the_path": ["Nb -0.90 0.00 2.11", "N -3.32 2.38 -0.37", "B -2.84 1.12 -0.05", "N -1.44 0.82 0.10", "N 0.96 1.38 -0.56", "B -0.42 1.75 -0.32", "B 0.00 4.19 -0.31", "N -0.94 3.11 -0.43", "B -2.35 3.43 -0.37", "N 1.41 3.89 -0.36", "B 1.87 2.54 -0.58", "B 3.79 -1.11 -0.89", "B -2.35 -3.43 -0.37", "N -0.94 -3.11 -0.43", "N 2.91 0.00 -0.98", "B 0.00 -4.19 -0.31", "N -1.44 -0.82 0.10", "B -0.42 -1.75 -0.32", "N 0.96 -1.38 -0.56", "B 1.52 0.00 -0.69", "N 1.41 -3.89 -0.36", "B 1.87 -2.54 -0.58", "N -3.32 -2.38 -0.37", "B -2.84 -1.12 -0.05", "N -3.69 0.00 0.01"]}, "run_times": ["relaxation with r²SCAN+rVV10 in our DFT code (2 atoms): 4 s on 8 vCPUs (AMD EPYC).", "starting structures, relaxed by the learned potential PET-MAD-S 1.6 (96 atoms): 104 s on 4 vCPUs (AMD EPYC).", "relaxation with r²SCAN+rVV10 in our DFT code (96 atoms): 42 s on 16 vCPUs (AMD EPYC).", "r²SCAN+rVV10 relaxations in our DFT code, with searches for lower electronic states, 33 runs (96 to 97 atoms): 32 to 1,856 s each on 16 vCPUs (AMD EPYC, AMD EPYC 9755, Intel Xeon, Intel Xeon 6975P-C).", "a search for resting places and paths, by the learned potential PET-MAD-S 1.6 (97 atoms): 4,749 s on 8 vCPUs (Intel Xeon).", "r²SCAN+rVV10 climbing elastic band in our DFT code, with a search for lower electronic states at its top, 13 runs (97 atoms): 1,048 to 4,582 s each on 16 vCPUs (AMD EPYC, Intel Xeon, Intel Xeon 6975P-C).", "single points in our DFT code, with searches for lower electronic states, by r²SCAN+rVV10, rev-vdW-DF2, RPBE, 6 runs (1 to 97 atoms): 68 to 408 s each on 16 vCPUs (AMD EPYC, AMD EPYC 9755, Intel Xeon).", "HSE06+rVV10 single point in our DFT code, started from r²SCAN+rVV10's, with searches for lower electronic states, 4 runs (97 atoms): 22 to 34 s each on one H100.", "single points in our DFT code, with searches for lower electronic states, by r²SCAN+rVV10 (96 atoms): 50 s on 16 vCPUs (Intel Xeon 6975P-C).", "HSE06+rVV10 single point in our DFT code, started from r²SCAN+rVV10's, with searches for lower electronic states, 2 runs (1 to 96 atoms): 18 to 27 s each on one H200.", "r²SCAN+rVV10 relaxation of the solid metal in our DFT code (1 atoms): 13 s on 8 vCPUs (AMD EPYC)."]}